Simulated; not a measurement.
{"formula": "BaMnO3", "space_group": "P6_3/mmc", "property": "the electronic and static permittivities, Born charges and optical vibrations at Γ", "method": {"name": "the dielectric response, starting from the crystal as relaxed in r²SCAN+D4", "program": "our DFT code", "run_in": "r²SCAN+D4, with HSE06's ε∞", "by_quantity": ["birefringence: HSE06, on the structure from r²SCAN+D4, of the electrons alone, at long wavelengths; in size", "electronic permittivity: HSE06, on the structure from r²SCAN+D4", "refractive index: HSE06, on the structure from r²SCAN+D4, of the electrons alone, at long wavelengths"], "in_general": "Perturbation theory gives the electronic permittivity and, except in most magnets, the Born charges. Where it can't take the ground state's functional, another stands in. Harmonic vibrations give the ions' part. Against measurements, r²SCAN's electronic permittivity was typically 5% off (HSE06's 2%), at worst 31% high or 66% low, and the top frequency 3%. Across 120 crystals, r²SCAN's static permittivity was typically 4% off below 20, and 21% above. Our DFT code gives the electrons' response and force constants. A repeat uses VASP. Our own scripts take slopes where runs give only forces or Berry phases, impose symmetry and sum rules, find the modes, and apply Gonze and Lee's formulas."}, "caution": "Some of these results are doubtful; see the notes after them.", "structure": {"cell": {"a": 5.693, "c": 4.794}, "sites": [["Ba", "2c", "1/3", "2/3", 0.25], ["Mn", "2a", 0, 0, 0], ["O", "6h", 0.8512, 0.7024, 0.25]], "relaxed_in": "r²SCAN+D4", "starting_structure": "a calculated one from the Materials Project"}, "values": {"electronic_permittivity": "4.55 (in HSE06, on the structure from r²SCAN+D4)", "static_permittivity": null, "refractive_index": "2.134 (in HSE06, on the structure from r²SCAN+D4)", "birefringence": "0.479 (in HSE06, on the structure from r²SCAN+D4)", "lowest_optical_vibration_at_Γ_in_cm⁻¹": "36 (in r²SCAN+D4)", "highest_vibration_at_Γ_without_the_longitudinal_shift_in_cm⁻¹": "679 (in r²SCAN+D4)", "highest_vibration_at_Γ_with_the_longitudinal_shift_in_cm⁻¹": 698}, "notes_on_the_results": {"notes": ["Our DFT code calculated the vibrations at Γ and the Born charges in r²SCAN+D4, from the forces and the Berry phases with atoms moved, for the relaxed crystal, in its magnetic order and averaged over that order's domains. Perturbation theory here doesn't take that functional with spin, so the electronic permittivity is HSE06's, on the same structure. The field's k-mesh was a little too coarse. So the response is corrected by half of the change that PBEsol+U shows from that mesh to a converged one, since HSE06's electronic permittivity changed by about that share in our tests. Uncorrected, its mean is 4.53. In our tests HSE06's electronic permittivity was 5% below the measured one in MnO, and 7 to 25% below PBEsol+U's in four oxides.", "Electronic permittivity ε∞, with the ions held: 3.85 in the plane of a and b and 5.96 along c, with a mean of 4.55. Well below the gap and above the vibrations, the mean gives a refractive index of 2.134, and the birefringence is 0.479, with the higher index for a field along c.", "Born charges in e, as means over directions: Ba +3.00 (principal values +2.63, +3.19 and +3.19), Mn +3.45 (principal values +2.00, +2.00 and +6.34), O −2.15 (principal values −2.99, −2.19 and −1.27).", "The static permittivity is too unsure to count as a result. It rests on a polar vibration so soft, at 36 cm⁻¹, that a small error in the forces would change it by more than a fifth. As calculated, the static permittivity would be 12.3 in the plane of a and b and 94.3 along c, with a mean of 39.7. The polar vibrations' mean frequency, weighted by what each adds and taken over inverse squares, is only roughly 42 cm⁻¹.", "Optical vibrations at Γ, without the longitudinal shift, run from 36 to 679 cm⁻¹, and number 27. The lowest one's kinetic energy is 43% Ba, 29% Mn and 28% O, and the highest one's 100% O. With the field that a long polar wave brings, the highest frequency in any direction is 698 cm⁻¹, and that vibration's kinetic energy is 67% O and 32% Mn.", "For comparison, the crystal was relaxed again and calculated wholly in PBEsol, with a U of 3.9 eV on Mn, without dispersion forces. Its volume there is 0.4% smaller. That gives a mean electronic permittivity of 5.20 and no firm static one, with the lowest vibration at 30i cm⁻¹."], "on_the_method": {"caveats": ["The static permittivity is too unsure to count as a result. It rests on a polar vibration so soft, at 36 cm⁻¹, that a small error in the forces would change it by more than a fifth.", "Our DFT code calculated the vibrations at Γ and the Born charges in r²SCAN+D4, from the forces and the Berry phases with atoms moved, for the relaxed crystal, in its magnetic order and averaged over that order's domains. Perturbation theory here doesn't take that functional with spin, so the electronic permittivity is HSE06's, on the same structure. The field's k-mesh was a little too coarse. So the response is corrected by half of the change that PBEsol+U shows from that mesh to a converged one, since HSE06's electronic permittivity changed by about that share in our tests. Uncorrected, its mean is 4.53. In our tests HSE06's electronic permittivity was 5% below the measured one in MnO, and 7 to 25% below PBEsol+U's in four oxides."]}}, "run_times": {"this_calculation": ["Our DFT code, r²SCAN+D4 finite-difference Γ-point phonons with their ground state (20 atoms, 60 k-points, spin-polarised): 9.2 min on 16 vCPUs (AMD EPYC).", "Our DFT code, r²SCAN+D4 single point with Berry-phase polarisation, 19 runs (20 atoms, 90 k-points, spin-polarised): 53 s to 5.0 min each on 16 vCPUs, summing to 34 min.", "Our DFT code, HSE06 single point (20 atoms, 18 k-points, spin-polarised): 33 s on 16 vCPUs (AMD EPYC).", "Our DFT code, HSE06 DFPT permittivity and Born charges with their ground state (20 atoms, 18 k-points, spin-polarised): 9.3 min on 32 vCPUs (AMD EPYC).", "Our DFT code, PBEsol+U single point, 2 runs (20 atoms, spin-polarised): 16 s (36 k-points) and 30 s (144 k-points) on 4 vCPUs (AMD EPYC).", "Our DFT code, PBEsol+U single point with band energies, 4 runs (20 atoms, 144 k-points, spin-polarised): from 10 s (bands at 4 k-points) to 34 s (bands at 72 k-points) on 16 vCPUs, summing to 86 s.", "Our DFT code, PBEsol+U DFPT permittivity and Born charges with their ground state, 2 runs (20 atoms, spin-polarised): 75 s (18 k-points) and 5.6 min (60 k-points, 240-point k-mesh for the field's response in a reduced basis) on 16 vCPUs (Intel Xeon).", "Our DFT code, PBEsol+U relaxation, 2 runs (20 atoms, spin-polarised): 10 s (36 k-points, 6 steps) and 10 s (144 k-points, 2 steps) on 16 vCPUs (AMD EPYC).", "Our DFT code, PBEsol+U DFPT Γ-point phonons, permittivity and Born charges with their ground state (20 atoms, 72 k-points, 192-point k-mesh for the field's response in a reduced basis, spin-polarised): 31 min on 16 vCPUs (Intel Xeon).", "Together these used 27 vCPU-hours."]}}